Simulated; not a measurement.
{"formula": "RbMgPuBr6", "space_group": "P-31c", "property": "Bader charges", "method": {"name": "r²SCAN+U (U = 1 eV on Pu), with Bader's analysis of the density", "program": "our DFT code", "known_error": "In our tests on over 100 crystals, our DFT code's and VASP's mean charges of an element differed by 0.01 e in the median, and by about 0.3 e at most, in perchlorates, where our DFT code's match a calculation with all the electrons."}, "notes": ["A Bader charge is not an oxidation state: in a salt it's usually smaller, and in an alloy it also counts how the atoms share the space.", "Our own script averages the atoms' charges, and gives any maximum of the density on a bond between two like atoms of a non-metal or metalloid to those atoms.", "The values leave out spin–orbit coupling.", "The remaining notes are on the crystal's structure and ground state.", "With spin–orbit coupling a gap in r²SCAN+U is usually too narrow, so it needn't be nearer the real one than the gap without.", "r²SCAN+U can choose the wrong magnetic order, or give one to a crystal that really has none."], "caution": "The crystal's structure or ground state is in some doubt; see the notes after the results.", "values": {"mean_charges_e": {"Rb": 0.88, "Mg": 1.72, "Pu": 1.96, "Br": -0.76}, "mean_basin_volumes_Å3": {"Rb": 30.4, "Mg": 6.0, "Pu": 21.7, "Br": 42.5}}, "structure": {"cell": {"a": 7.253, "c": 15.028}, "sites": [["Rb", "2b", 0, 0, 0], ["Mg", "2c", "1/3", "2/3", 0.25], ["Pu", "2d", "2/3", "1/3", 0.25], ["Br", "12i", 0.0206, 0.3784, 0.145]], "relaxed_in": "r²SCAN+U (U = 1 eV on Pu)", "starting_structure": "a calculated one from the Alexandria database"}, "ground_state": {"method": "r²SCAN+U", "program": "our DFT code", "energy_above_hull_meV_per_atom": 22, "magnetic_order": "ferromagnetic", "kind_of_order_is_decided_in_this_method": false}, "notes_on_the_results": {"notes": ["The basins leave out 8% of the cell, where the density is under 0.001 electrons per bohr³.", "The remaining notes are on the crystal's structure and ground state.", "The ground state's moments on plutonium are the spins alone, without the orbital moments that spin–orbit coupling brings. The real moments on plutonium, and their order, may be quite different, or they may vanish.", "The magnetic order is undecided, since the lowest states are too close to rank with confidence. The spins lie 7.3 Å or more apart and hardly couple, so they would be paramagnetic at all but the lowest temperatures.", "An order of the f orbitals shifts atoms by up to 0.02 Å, which is averaged out in the structure that is given."]}, "run_times": {"this_property": ["Our DFT code, r²SCAN+U single point with Bader charges (18 atoms, 60 k-points, spin-polarised): 77 s on 16 vCPUs (Intel Xeon)."]}}